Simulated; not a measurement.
{"formula": "YFeB4", "space_group": "Pbam", "property": "Bader charges", "method": {"name": "r²SCAN, with Bader's analysis of the density", "program": "our DFT code", "known_error": "In our tests on over 100 crystals, our DFT code's and VASP's mean charges of an element differed by 0.01 e in the median, and by about 0.3 e at most, in perchlorates, where our DFT code's match a calculation with all the electrons."}, "notes": ["A Bader charge is not an oxidation state: in a salt it's usually smaller, and in an alloy it also counts how the atoms share the space.", "Our own script averages the atoms' charges, and gives any maximum of the density on a bond between two like atoms of a non-metal or metalloid to those atoms.", "Electrons between the atoms, as in an electride, count as an atom's unless the density has a maximum there.", "The remaining notes are on the crystal's structure and ground state.", "r²SCAN can give a metal moments that are too large, or that the real one lacks, and can choose the wrong order."], "caution": "The crystal's structure or ground state is in some doubt; see the notes after the results.", "structure": {"cell": {"a": 5.894, "b": 11.407, "c": 3.418}, "sites": [["Y", "4g", 0.1266, 0.15, 0], ["Fe", "4g", 0.1275, 0.4155, 0], ["B", "4h", 0.0228, 0.6907, 0.5], ["B", "4h", 0.1125, 0.5465, 0.5], ["B", "4h", 0.1395, 0.9675, 0.5], ["B", "4h", 0.2189, 0.8166, 0.5]], "relaxed_in": "r²SCAN", "starting_structure": "a calculated one from the Materials Project"}, "values": {"mean_charges_e": {"Y": 1.78, "Fe": 0.47, "B": -0.56}, "mean_basin_volumes_Å3": {"Y": 12.3, "Fe": 9.9, "B": 8.8}}, "ground_state": {"method": "r²SCAN", "program": "our DFT code", "energy_above_hull_meV_per_atom": 0, "magnetic_order": "antiferromagnetic", "kind_of_order_is_decided_in_this_method": false}, "notes_on_the_results": {"notes": ["The remaining notes are on the crystal's structure and ground state.", "The magnetic order is undecided, since the lowest states are too close to rank with confidence."]}, "run_times": {"this_property": ["Our DFT code, r²SCAN single point with Bader charges (24 atoms, 360 k-points, spin-polarised): 63 s on 16 vCPUs (AMD EPYC)."]}}